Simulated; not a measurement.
{"material": "amorphous SiO₂/largely crystalline HfO₂ with an oxide layer of 50% Ce and 50% Yb, at 3.6×10¹⁴ cations/cm²", "family": "thinner and thicker dipole layers between amorphous silica and largely crystalline hafnia", "design": {"dopant": "Ce", "codopant": "Yb", "share": 50, "cations": 4}, "added_cations_1e14_per_cm2": {"Ce": 1.81, "Yb": 1.81}, "method": "Learned potentials made this structure. NEP89 quenched the two films, and PET-MAD relaxed them, and then, with every mass set to 25 u, melted the middle of the stack at 5000 K, held it at 3200 K for 4.5 ps, cooled it to 1400 K in 9 ps and then to 100 K, and relaxed it. r²SCAN in VASP at 420 eV (PAW, Γ point, dipole correction) then relaxed it for up to 12 steps, towards 0.12 eV/Å. Atoms tagged 0 stayed where the potentials put them, and those tagged 2 moved as one body. A threshold shift is the vacuum step of a blank, which is the same stack with a layer of HfO₂, less this stack's. The learned potential is poor for open 4f shells, so it melted Lu in place of Yb, and only the DFT relaxation tells the two apart. There Yb is trivalent, with its 4f electrons held in the core, so their levels are left out of the gap. Our DFT code has no PAW file of Eu, Gd or Yb with 4f in the core, so VASP calculated these cells. The undoped ones are our DFT code's. The blank's layer has as many cations as this one. What HSE06 adds to the blank is taken from a blank with eight. No cell was tested for whether bonds still join the silica to the hafnia.", "check_against_measurements": "At this dose the method failed its check. With La, Al and Y, mean shifts from the blank were 0.165 V off, where predicting no shift gives 0.166, though the three came out in the measured order. From the stack with no layer, which wasn't the check's zero, they were 0.05 V off. The measured values were interpolated or scaled from other doses, and the other elements and quantities are unchecked at this one. No measured shift was compared for Ce. No measured shift was compared for Yb.", "limits": "There is no silicon channel, gate metal or fixed charge, and the layer was put at the interface by hand. The potentials have no explicit long-range electrostatics. PET-MAD's energies favour large dipoles more than r²SCAN's do, so it probably exaggerates differences between layers. The slab's free faces can set its gap. The melt's height is fixed by an assumed volume for each oxide, which the added thickness mostly repeats.", "note": "This is one small glass. Its step scatters from glass to glass by 0.6 to 1.2 V, depending on the layer, so only the mean of many is a prediction. A state's shares are of its weight inside VASP's PAW spheres, and another division would give other shares.", "zero_of_the_shifts": "The blank only adds HfO₂ to HfO₂, which should shift nothing, yet its vacuum step lies 0.21 ± 0.05 V from that of the stack with no layer, for an unknown cause. So the zero of these shifts is unsure by about that much, and those from the blank were mostly more negative than the measured ones.", "threshold_shift_of_all_cells_V": {"mean": -0.228, "standard_error": 0.074, "cells": 122, "mean_from_the_stack_with_no_layer": -0.015}, "r2SCAN": {"vacuum_step_hafnia_less_silica_eV": 0.011, "slab_gap_eV": 1.329, "highest_filled_state_shares": {"O": 0.93, "Si": 0.0, "Hf": 0.07, "Ce": 0.0, "Yb": 0.0}, "lowest_empty_state_shares": {"O": 0.02, "Si": 0.0, "Hf": 0.0, "Ce": 0.98, "Yb": 0.0}, "threshold_shift_V": -1.434, "largest_force_left_eV_per_angstrom": 0.1, "dopants": {"Ce": {"effective_coordination_number": 4.92, "oxygen_bond_angstrom": 2.214, "share_of_its_oxygens_on_Si": 0.0, "share_of_its_oxygens_on_Hf": 0.89}, "Yb": {"effective_coordination_number": 4.76, "oxygen_bond_angstrom": 2.17, "share_of_its_oxygens_on_Si": 0.3, "share_of_its_oxygens_on_Hf": 0.6}}, "Si_O_Si_bridges": 44, "oxygens_on_one_Si": 8, "O_O_bonds": 0}, "HSE06_on_that_structure": {"slab_gap_eV": 2.825}, "structure_from_the_learned_potentials": {"cell_angstrom": [10.5, 10.5, 28.0], "elements": "O Si Si Si O O O Si O O O O O O O Si O O Si Si O O Si O O Si O O Si O Si O Si O Si O O O Si O O O O O Si Si O O O Si O O O O Si O O Si O O O O O Si O Si O Si Si Si O O O O Hf O O O Hf Hf O Hf O Hf Hf O O Hf O O O O Hf O O O O Hf Hf O O O Hf O O Hf O O O O Hf O Hf Hf O O Hf Hf Hf O O O O O O O O O Hf O O Hf Hf Hf Hf O O O O Hf O O O O O O Ce O O Ce O O Yb O Yb", "tags": "00010101100101010011101101110001011110000001000010010101011110101100010112121211111222221212111212222222112122211212121121221211112122121122211111111111111", "positions_angstrom": [[7.743, 0.365, 5.564], [9.655, 6.299, 8.183], [7.18, 1.645, 6.439], [8.611, 6.897, 11.06], [1.966, 5.513, 5.766], [2.843, 4.073, 9.744], [10.245, 7.582, 7.398], [2.046, 8.98, 10.27], [1.301, 10.265, 10.875], [6.762, 8.245, 5.37], [7.498, 1.3, 8.017], [9.446, 0.5, 10.402], [8.402, 5.485, 7.532], [3.615, 7.325, 13.798], [0.429, 5.288, 8.105], [5.789, 1.983, 15.373], [3.124, 0.401, 6.791], [3.268, 7.054, 7.529], [3.76, 0.43, 13.646], [3.06, 4.691, 11.196], [7.207, 6.053, 11.164], [9.973, 4.476, 5.813], [5.602, 6.313, 11.102], [5.492, 7.613, 12.015], [5.882, 6.712, 7.357], [0.843, 6.979, 11.778], [8.688, 8.474, 11.362], [7.075, 10.013, 10.09], [1.796, 0.036, 7.661], [5.55, 1.588, 6.24], [4.544, 6.226, 8.115], [1.018, 7.723, 10.344], [3.195, 3.532, 8.207], [9.075, 6.742, 9.56], [1.854, 2.238, 12.404], [0.589, 2.754, 16.977], [1.005, 2.205, 13.72], [1.057, 1.199, 8.555], [6.973, 10.341, 8.566], [4.412, 6.795, 5.23], [4.245, 4.676, 7.733], [9.366, 8.758, 5.379], [4.045, 2.17, 8.316], [4.587, 5.132, 11.697], [7.913, 9.271, 5.959], [8.308, 4.665, 6.135], [7.144, 5.593, 5.332], [2.264, 9.379, 8.706], [2.754, 3.643, 12.41], [2.872, 6.86, 5.951], [5.365, 10.351, 8.208], [4.884, 6.506, 9.663], [7.734, 9.245, 7.608], [3.245, 8.62, 11.308], [6.051, 6.814, 5.745], [0.957, 2.247, 11.027], [7.751, 3.126, 6.109], [8.294, 10.052, 11.146], [5.949, 9.225, 17.278], [3.06, 1.142, 12.368], [0.811, 7.98, 13.024], [1.903, 3.441, 7.195], [9.86, 6.206, 11.913], [0.908, 4.65, 6.672], [2.073, 5.883, 11.71], [4.18, 8.327, 12.643], [0.64, 10.018, 6.69], [0.274, 8.526, 6.198], [4.538, 0.976, 7.358], [0.502, 0.962, 10.137], [1.712, 7.989, 5.561], [7.644, 0.028, 12.501], [6.05, 3.952, 19.078], [2.217, 5.812, 20.948], [9.808, 2.281, 18.625], [10.19, 2.317, 20.742], [8.41, 2.208, 16.769], [2.218, 9.313, 20.951], [4.644, 2.334, 18.69], [5.039, 5.717, 18.636], [0.665, 0.329, 16.064], [9.852, 5.765, 18.615], [2.646, 10.078, 14.417], [3.684, 9.312, 22.349], [6.348, 0.569, 21.247], [7.463, 2.32, 20.949], [4.935, 5.818, 20.764], [6.348, 7.566, 21.247], [6.257, 3.506, 15.203], [4.978, 0.566, 22.721], [0.871, 0.908, 19.035], [7.794, 4.069, 22.765], [7.31, 0.449, 17.44], [3.563, 4.24, 18.826], [0.771, 4.055, 19.152], [7.46, 9.318, 20.952], [3.56, 0.597, 18.944], [3.683, 2.311, 22.349], [8.94, 2.317, 22.329], [10.233, 7.567, 22.696], [7.792, 0.57, 22.764], [10.189, 5.816, 20.742], [3.682, 5.812, 22.346], [4.935, 9.317, 20.765], [8.84, 7.438, 18.861], [2.017, 0.771, 17.477], [2.535, 7.561, 22.765], [5.666, 1.805, 16.999], [2.536, 4.062, 22.764], [4.979, 7.563, 22.722], [1.104, 0.562, 21.23], [6.348, 5.88, 17.065], [0.755, 9.562, 14.496], [1.104, 4.062, 21.227], [9.035, 4.158, 14.992], [2.535, 0.561, 22.77], [7.731, 4.239, 16.511], [8.94, 5.816, 22.329], [2.056, 4.158, 17.52], [3.135, 2.416, 17.163], [10.234, 4.064, 22.697], [6.129, 7.496, 19.143], [10.231, 0.566, 22.697], [4.979, 4.065, 22.723], [3.694, 7.32, 18.392], [4.936, 2.319, 20.766], [6.046, 0.564, 19.126], [2.95, 9.437, 17.21], [4.561, 9.313, 18.671], [8.823, 6.128, 16.675], [2.218, 2.31, 20.951], [7.469, 7.65, 17.489], [1.103, 7.563, 21.227], [8.939, 9.316, 22.329], [7.874, 9.68, 14.324], [7.462, 5.817, 20.95], [1.081, 6.065, 17.607], [8.743, 4.134, 18.377], [7.794, 7.566, 22.764], [6.348, 4.068, 21.248], [10.189, 9.316, 20.742], [1.242, 5.469, 14.559], [8.682, 0.696, 18.793], [8.289, 7.723, 14.152], [4.789, 9.75, 13.179], [3.338, 5.306, 16.232], [9.828, 6.285, 14.616], [6.839, 0.752, 15.137], [4.453, 1.602, 14.522], [2.513, 7.432, 16.543], [8.218, 9.32, 16.421], [9.591, 0.082, 14.123], [10.023, 2.105, 15.21], [0.582, 8.021, 15.694], [3.208, 5.258, 14.107]]}, "structure_after_r2SCAN": {"cell_angstrom": [10.5, 10.5, 28.0], "elements": "O Si Si Si O O O Si O O O O O O O Si O O Si Si O O Si O O Si O O Si O Si O Si O Si O O O Si O O O O O Si Si O O O Si O O O O Si O O Si O O O O O Si O Si O Si Si Si O O O O Hf O O O Hf Hf O Hf O Hf Hf O O Hf O O O O Hf O O O O Hf Hf O O O Hf O O Hf O O O O Hf O Hf Hf O O Hf Hf Hf O O O O O O O O O Hf O O Hf Hf Hf Hf O O O O Hf O O O O O O Ce O O Ce O O Yb O Yb", "tags": "00010101100101010011101101110001011110000001000010010101011110101100010112121211111222221212111212222222112122211212121121221211112122121122211111111111111", "positions_angstrom": [[7.743, 0.365, 5.564], [9.655, 6.299, 8.183], [7.18, 1.645, 6.439], [8.632, 6.916, 11.076], [1.966, 5.513, 5.766], [2.854, 4.081, 9.744], [10.245, 7.582, 7.398], [2.048, 9.014, 10.282], [1.307, 10.306, 10.874], [6.762, 8.245, 5.37], [7.498, 1.3, 8.017], [9.442, 0.543, 10.408], [8.402, 5.485, 7.532], [3.633, 7.381, 13.788], [0.429, 5.288, 8.105], [5.804, 2.061, 15.391], [3.124, 0.401, 6.791], [3.268, 7.054, 7.529], [3.779, 0.502, 13.652], [3.054, 4.724, 11.197], [7.217, 6.085, 11.192], [9.973, 4.476, 5.813], [5.606, 6.336, 11.114], [5.489, 7.663, 11.986], [5.882, 6.712, 7.357], [0.86, 7.041, 11.819], [8.722, 8.504, 11.288], [7.079, 10.051, 10.094], [1.796, 0.036, 7.661], [5.55, 1.588, 6.24], [4.544, 6.226, 8.115], [1.017, 7.761, 10.362], [3.195, 3.532, 8.207], [9.098, 6.686, 9.58], [1.843, 2.272, 12.406], [0.584, 2.816, 17.012], [0.974, 2.184, 13.713], [1.057, 1.199, 8.555], [6.973, 10.341, 8.566], [4.412, 6.795, 5.23], [4.245, 4.676, 7.733], [9.366, 8.758, 5.379], [4.045, 2.17, 8.316], [4.587, 5.155, 11.709], [7.913, 9.271, 5.959], [8.308, 4.665, 6.135], [7.144, 5.593, 5.332], [2.264, 9.379, 8.706], [2.709, 3.692, 12.414], [2.872, 6.86, 5.951], [5.365, 10.351, 8.208], [4.896, 6.496, 9.66], [7.734, 9.245, 7.608], [3.262, 8.683, 11.305], [6.051, 6.814, 5.745], [0.959, 2.285, 11.018], [7.751, 3.126, 6.109], [8.301, 10.078, 11.153], [5.92, 9.3, 17.307], [3.072, 1.2, 12.365], [0.844, 8.099, 13.018], [1.903, 3.441, 7.195], [9.879, 6.265, 11.955], [0.908, 4.65, 6.672], [2.098, 5.947, 11.681], [4.194, 8.389, 12.638], [0.64, 10.018, 6.69], [0.274, 8.526, 6.198], [4.538, 0.976, 7.358], [0.497, 0.994, 10.142], [1.712, 7.989, 5.561], [7.661, 0.015, 12.525], [6.033, 4.022, 19.098], [2.177, 5.899, 20.968], [9.788, 2.342, 18.662], [10.15, 2.404, 20.762], [8.395, 2.278, 16.8], [2.178, 9.4, 20.971], [4.629, 2.409, 18.717], [5.051, 5.786, 18.694], [0.688, 0.396, 16.091], [9.841, 5.826, 18.636], [2.664, 10.168, 14.444], [3.643, 9.398, 22.369], [6.308, 0.655, 21.267], [7.423, 2.407, 20.969], [4.895, 5.905, 20.785], [6.308, 7.653, 21.267], [6.292, 3.581, 15.228], [4.938, 0.652, 22.741], [0.848, 0.998, 19.063], [7.754, 4.155, 22.786], [7.285, 0.52, 17.467], [3.565, 4.343, 18.81], [0.759, 4.154, 19.17], [7.42, 9.405, 20.972], [3.546, 0.677, 18.967], [3.643, 2.398, 22.369], [8.9, 2.404, 22.35], [10.192, 7.654, 22.716], [7.752, 0.656, 22.784], [10.149, 5.903, 20.762], [3.642, 5.899, 22.367], [4.895, 9.404, 20.786], [8.848, 7.507, 18.87], [2.009, 0.842, 17.528], [2.495, 7.648, 22.785], [5.649, 1.884, 17.016], [2.495, 4.149, 22.785], [4.939, 7.65, 22.742], [1.063, 0.649, 21.25], [6.338, 5.945, 17.107], [0.772, 9.661, 14.516], [1.063, 4.148, 21.247], [9.075, 4.223, 15.077], [2.495, 0.648, 22.79], [7.731, 4.31, 16.56], [8.9, 5.902, 22.349], [2.042, 4.22, 17.551], [3.118, 2.486, 17.22], [10.194, 4.15, 22.718], [6.119, 7.578, 19.165], [10.191, 0.653, 22.717], [4.939, 4.152, 22.743], [3.7, 7.37, 18.39], [4.896, 2.405, 20.786], [6.017, 0.643, 19.138], [2.923, 9.496, 17.279], [4.549, 9.402, 18.707], [8.787, 6.197, 16.711], [2.178, 2.397, 20.971], [7.457, 7.718, 17.533], [1.063, 7.65, 21.247], [8.899, 9.403, 22.349], [7.871, 9.738, 14.372], [7.422, 5.904, 20.97], [1.033, 6.117, 17.56], [8.735, 4.203, 18.405], [7.753, 7.653, 22.784], [6.308, 4.154, 21.268], [10.148, 9.403, 20.762], [1.206, 5.542, 14.395], [8.658, 0.769, 18.805], [8.289, 7.804, 14.135], [4.8, 9.81, 13.189], [3.246, 5.353, 16.19], [9.82, 6.356, 14.676], [6.846, 0.823, 15.162], [4.485, 1.692, 14.502], [2.51, 7.498, 16.588], [8.185, 9.378, 16.451], [9.582, 0.135, 14.187], [10.014, 2.148, 15.259], [0.61, 8.096, 15.681], [3.19, 5.324, 14.078]]}, "run_times": ["melt and quench of 2 cells with the learned potential PET-MAD, 64 runs (155 atoms): 1,972 to 4,486 s each on 4 vCPUs (AMD EPYC, Intel Xeon).", "r²SCAN relaxation in VASP, 128 runs (155 atoms): 1,279 to 12,850 s each on 16 vCPUs (AMD EPYC, Intel Xeon).", "HSE06 single point in VASP, 4 runs (155 atoms): 1,274 to 2,523 s each on 16 vCPUs (AMD EPYC, Intel Xeon)."]}